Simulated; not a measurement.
{"formula": "Sc2Zn3Ga3", "space_group": "Pmmm", "property": "relaxed structure and formation energy", "method": {"name": "r²SCAN", "program": "dft", "known_error": "On alloys and other crystals with few anions or none in our tests, it missed measured formation enthalpies by 0.05 eV per atom and volumes by 1.5% on average. Its competing phases and elements may have used one too. Put on one zero, their energies agreed within 0.13 meV per atom in nine of ten, but about one magnetic run in fifty ended in another state."}, "notes": ["A learned potential took the relaxation's first steps, and DFT finished it. No distortion of lower symmetry was looked for, except any that an order of spins or orbitals brings, so the crystal may be unstable against one.", "The hull is built from a list of measured and predicted phases of these elements, in the same method. Most of those were relaxed by a learned potential and then loosely by DFT, which in a few left the potential's cell as it was.", "In our tests the cohesive energies of 22 transition metals missed by 0.4 eV per atom on average, and a compound carries its elements' errors in proportion.", "The states at the Fermi level are averaged over about 0.1 eV.", "A label such as Zn1 counts that element's sites, in the structure's order.", "The formation energy is relative to hcp Sc (ferromagnetic in r²SCAN, unlike the real metal; the moments lower that metal by about 40 meV per Sc atom), hcp Zn and α-Ga.", "Our list of phases has no other structure of this formula, so none was compared."], "values": {"formation_energy_eV_per_atom": -0.456, "energy_above_hull_meV_per_atom": 32, "cohesive_energy_eV_per_atom": 3.08, "band_gap_eV": 0.0, "states_at_fermi_level_per_eV_per_atom": 0.38, "unenhanced_sommerfeld_coefficient_mJ_per_K2_per_mol_of_atoms": 0.89, "density_g_per_cm3": 6.25, "volume_Å3_per_atom": 16.46, "magnetic_order": "none", "dimensions_of_bonding": 3, "is_polar": false, "nearest_neighbours_Å": {"Zn–Zn": 2.8, "Zn–Ga": 2.81, "Sc–Ga": 2.83}, "neighbours": {"Sc": "6 Ga (2 at 2.83, 2 at 2.84 and 2 at 2.85 Å) and 6 Zn at 2.87 Å [cuboctahedron]", "Zn1": "4 Zn at 2.80 Å, 4 Sc at 2.87 Å and 4 Ga at 2.87 Å [cuboctahedron]", "Zn2": "2 Zn at 2.80 Å, 6 Ga (2 at 2.81, 2 at 2.88 and 2 at 2.90 Å) and 4 Sc at 2.87 Å [cuboctahedron]", "Ga1": "8 Zn (4 at 2.81 and 4 at 2.87 Å) and 4 Sc at 2.85 Å [cuboctahedron]", "Ga2": "4 Sc at 2.83 Å, 4 Ga at 2.87 Å and 4 Zn at 2.90 Å [cuboctahedron]", "Ga3": "4 Sc at 2.84 Å, 4 Ga at 2.87 Å and 4 Zn at 2.88 Å [cuboctahedron]"}, "shortest_distances_of_other_pairs_Å": {"Sc–Sc": 3.95}, "lowest_mixture_of_other_formulas": [{"formula": "Sc2ZnGa5", "space_group": "Pbam", "share_of_atoms": 0.395, "formation_energy_eV_per_atom": -0.519, "structure_is_from": "Alexandria"}, {"formula": "ScZnGa", "space_group": "P6_3mc", "share_of_atoms": 0.384, "formation_energy_eV_per_atom": -0.617, "structure_is_from": "our own calculations"}, {"formula": "Sc2Zn17", "space_group": "R-3m", "share_of_atoms": 0.221, "formation_energy_eV_per_atom": -0.212, "structure_is_by_analogy": true}], "energy_above_that_mixture_meV_per_atom": 32}, "structure": {"cell": {"a": 4.036, "b": 4.085, "c": 7.985}, "sites": [["Sc", "2q", 0, 0, 0.2524], ["Zn", "1e", 0, 0.5, 0], ["Zn", "2t", 0.5, 0.5, 0.2422], ["Ga", "1b", 0.5, 0, 0], ["Ga", "1d", 0.5, 0, 0.5], ["Ga", "1g", 0, 0.5, 0.5]], "relaxed_in": "r²SCAN", "before_relaxation": {"source": "a calculated one from the Alexandria database", "space_group": "Pmmm", "cell": {"a": 4.06, "b": 4.124, "c": 8.072}, "sites": [["Sc", "2q", 0, 0, 0.2522], ["Zn", "1e", 0, 0.5, 0], ["Zn", "2t", 0.5, 0.5, 0.2433], ["Ga", "1b", 0.5, 0, 0], ["Ga", "1d", 0.5, 0, 0.5], ["Ga", "1g", 0, 0.5, 0.5]]}}, "notes_on_the_results": {"notes": ["The relaxed crystal is itself among the listed phases, one from Alexandria.", "No lower state came from starting with parallel or opposed spins."]}, "run_times": {"relaxation_and_ground_state": ["The learned potential PET-MAD, first guess at the structure, which DFT may not use (8 atoms): 13 s on 4 vCPUs (AMD EPYC).", "r²SCAN single point, 11 runs: from 9 s (8 atoms, 216 k-points, light settings) to 21 s (16 atoms, 108 k-points, spin-polarised, light settings) on 4 vCPUs (AMD EPYC), summing to 2.9 min.", "r²SCAN relaxation, 2 runs (8 atoms): 11 s (294 k-points, 5 steps) and 14 s (648 k-points, 4 steps) on 16 vCPUs (AMD EPYC).", "r²SCAN single point with band energies (8 atoms, 392 k-points, bands at 292 k-points): 12 s on 16 vCPUs (AMD EPYC).", "Together these used 22 vCPU-minutes."]}}